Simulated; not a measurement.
{"formula": "Ti3Cu2Zn3", "space_group": "Immm", "property": "altermagnetism and spin splitting", "method": {"name": "r²SCAN", "program": "dft", "known_error": "Its classing of a given order agreed with a second analysis for all 137 antiferromagnets in our tests, so it is as sure as the calculated order and structure."}, "notes": ["The remaining notes are on the crystal's structure and ground state.", "r²SCAN can give a metal moments that are too large, or that the real one lacks, and can choose the wrong order."], "values": {"is_altermagnet": false, "largest_spin_moment_within_a_sphere_μB": 0.85}, "structure": {"cell": {"a": 3.908, "b": 4.016, "c": 14.586}, "sites": [["Ti", "2a", 0, 0, 0], ["Ti", "4j", 0.5, 0, 0.3661], ["Cu", "4i", 0, 0, 0.2471], ["Zn", "2c", 0.5, 0.5, 0], ["Zn", "4j", 0.5, 0, 0.1385]], "relaxed_in": "r²SCAN", "starting_structure": "a calculated one from the Alexandria database"}, "ground_state": {"method": "r²SCAN", "program": "dft", "energy_above_hull_meV_per_atom": 34, "magnetic_order": "antiferromagnetic"}, "notes_on_the_results": {"notes": ["In the calculated order, spins are parallel out to 2.80 Å, and opposed in all of the Ti1–Ti1 pairs at 3.91 Å and in 2/3 of the Ti2–Ti2 pairs at 3.91 Å. An element's sites are numbered as they come in the structure. The real crystal's pattern can be another.", "It isn't an altermagnet, since a translation takes one spin's atoms to the other's, which makes the two spins' bands the same at every k-point. None of the orders that were searched is one."]}}